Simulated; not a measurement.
{"formula": "MgTi2Si4O12", "space_group": "P1", "property": "refractive index and optical absorption", "method": {"name": "r²SCAN+U by independent particles, moved to HSE06's gap, without excitons, local fields, phonons or spin–orbit coupling", "program": "dft", "known_error": "We have no test on magnets, and in our tests on 54 other crystals with direct gaps over 1.2 eV, it missed the refractive index measured below the gap by 3% on average."}, "notes": ["In a magnet one shift for all transitions is crude, and those within an ion's own shell, which colour many such crystals, are missing.", "The onsets share the error of HSE06's gap. In our tests on seven magnetic oxides of Ti or V, HSE06's gap was 0.9 to 2.2 eV wider than the measured one.", "The remaining notes are on the crystal's structure and ground state.", "r²SCAN+U can choose the wrong magnetic order, or give one to a crystal that really has none.", "A U can give moments to a compound with one d electron that really has none, as it does the metal SrVO₃, and VO₂, whose ions really pair.", "With a U, an order of the d orbitals can distort a crystal far more than it really does."], "values": {"refractive_index_at_long_wavelengths": 1.73, "electronic_permittivity": 2.98, "refractive_index_at_589_nm": 1.76, "refractive_index_at_589_nm_by_polarisation": {"at 49° from c": 1.74, "another way at 49° from c": 1.75, "at 28° from b": 1.77}, "birefringence_at_long_wavelengths": 0.031, "birefringence_at_589_nm": 0.036, "abbe_number": null, "onset_of_direct_absorption_at_1_per_μm_eV": 2.64, "onset_above_band_gap_eV": 0.02, "onset_of_direct_absorption_at_10_per_μm_eV": 6.45, "direct_absorption_at_589_nm_per_μm": 0, "efficiency_of_an_ideal_solar_cell_0.5_μm_thick_by_direct_absorption_percent": 5.2}, "structure": {"cell": {"a": 5.335, "b": 6.543, "c": 6.618, "alpha": 83.4, "beta": 74.75, "gamma": 74.98}, "sites": [["Mg", "1a", 0, 0, 0], ["Ti", "1a", 0.0081, 0.3862, 0.6228], ["Ti", "1a", 0.4992, 0.1898, 0.8127], ["Si", "1a", 0.0257, 0.894, 0.5185], ["Si", "1a", 0.4766, 0.6588, 0.9368], ["Si", "1a", 0.5221, 0.0667, 0.3397], ["Si", "1a", 0.9707, 0.48, 0.1162], ["O", "1a", 0.0331, 0.6654, 0.632], ["O", "1a", 0.0885, 0.3009, 0.9365], ["O", "1a", 0.1661, 0.6496, 0.0622], ["O", "1a", 0.3161, 0.9138, 0.3752], ["O", "1a", 0.4039, 0.2326, 0.5248], ["O", "1a", 0.4093, 0.9053, 0.8561], ["O", "1a", 0.59, 0.4745, 0.7694], ["O", "1a", 0.5973, 0.1424, 0.0953], ["O", "1a", 0.6829, 0.6232, 0.0863], ["O", "1a", 0.8284, 0.9388, 0.3566], ["O", "1a", 0.9148, 0.0719, 0.6987], ["O", "1a", 0.9622, 0.3699, 0.341]], "relaxed_in": "r²SCAN+U (U = 1.4 eV on Ti)", "starting_structure": "a calculated one from the Materials Project"}, "ground_state": {"method": "r²SCAN+U", "program": "dft", "energy_above_hull_meV_per_atom": 27, "magnetic_order": "antiferromagnetic"}, "notes_on_the_results": {"notes": ["Every transition is moved up by 1.06 eV, which makes the least direct gap 2.62 eV, as in HSE06. That is also its band gap.", "The transition across r²SCAN+U's least direct gap is forbidden or nearly so: its Kane energy 2|p|²/m is under 0.01 eV. No transition at that point up to 3.0 eV higher has a mean Kane energy of 1 eV.", "Some polarisation reaches 1 per μm at 2.62 eV, and each has done so by 4.97 eV. But they don't all reach it at once until 5.83 eV.", "Up to 10 eV, the mean ε₂, smoothed by 0.1 eV, has peaks of 0.24 at 3.3 eV, 1.5 at 7.3 eV and 2.7 at 9.7 eV.", "The mean index rises by 0.0420 from 656 to 486 nm, for an Abbe number of 18.0, which doesn't count, since the crystal absorbs at or near those wavelengths.", "Sunlight (AM1.5G) offers 4.8 mA/cm² above the band gap of 2.62 eV, of which a film 500 nm thick on a mirror, with no reflection at its front, absorbs 2.4. With only the radiative loss of a perfect absorber with that gap, a film's efficiency would be 5.2%.", "The remaining notes are on the crystal's structure and ground state.", "The crystal's relaxation began in space group C2 with 19 atoms in the primitive cell, and didn't keep that symmetry."]}, "run_times": {"this_property": ["HSE06 single point with band energies (38 atoms, 24 k-points, bands at 4 k-points, spin-polarised): 86 s on 32 vCPUs (AMD EPYC).", "r²SCAN+U single point with independent-particle optics (38 atoms, 120 k-points, 242 bands, k·p interpolation between the k-points, spin-polarised): 5.0 min on 16 vCPUs (AMD EPYC).", "r²SCAN+U single point with independent-particle optics (38 atoms, 120 k-points, 1 k-point for the optics, 71 empty bands, spin-polarised): 2.5 min on 16 vCPUs (AMD EPYC).", "Together these used 2.8 vCPU-hours."]}}